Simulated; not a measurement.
{"formula": "CrNbO4", "space_group": "Pbcn", "property": "Bader charges", "method": {"name": "r²SCAN+U (U = 1 eV on Cr), with Bader's analysis of the density", "program": "our DFT code", "known_error": "In our tests on over 100 crystals, our DFT code's and VASP's mean charges of an element differed by 0.01 e in the median, and by about 0.3 e at most, in perchlorates, where our DFT code's match a calculation with all the electrons."}, "notes": ["A Bader charge is not an oxidation state: in a salt it's usually smaller, and in an alloy it also counts how the atoms share the space.", "Our own script averages the atoms' charges, and gives any maximum of the density on a bond between two like atoms of a non-metal or metalloid to those atoms.", "The remaining notes are on the crystal's structure and ground state.", "In our tests on oxides, the gap in r²SCAN with a U missed measured ones by 0.5 eV on average, and was about as often too wide as too narrow.", "r²SCAN+U can choose the wrong magnetic order, or give one to a crystal that really has none."], "structure": {"cell": {"a": 4.514, "b": 11.574, "c": 4.868}, "sites": [["Cr", "4c", 0, 0.0645, 0.25], ["Nb", "4c", 0, 0.3283, 0.25], ["O", "8d", 0.2289, 0.1899, 0.0768], ["O", "8d", 0.2425, 0.0612, 0.5836]], "relaxed_in": "r²SCAN+U (U = 1 eV on Cr)", "starting_structure": "a calculated one from the Materials Project"}, "values": {"mean_charges_e": {"Cr": 1.9, "Nb": 2.91, "O": -1.2}, "mean_basin_volumes_Å3": {"Cr": 7.5, "Nb": 9.0, "O": 11.8}}, "ground_state": {"method": "r²SCAN+U", "program": "our DFT code", "energy_above_hull_meV_per_atom": 0, "magnetic_order": "antiferromagnetic"}, "run_times": {"this_property": ["Our DFT code, r²SCAN+U single point with Bader charges (24 atoms, 168 k-points, spin-polarised): 49 s on 16 vCPUs (AMD EPYC)."]}}